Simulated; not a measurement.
{"formula": "La2CoSi", "space_group": "R3m", "property": "magnetic moments under pressure", "method": {"name": "r²SCAN+rVV10, from cells of slightly less and more volume with the shape and atoms relaxed, at 0 K", "program": "dft", "known_error": "In our tests of r²SCAN on three strongly magnetic metals, the net moment's fall with pressure was within 12% of the measured one in two of them, but three times too small in YFe₂, and in 29 crystals whose d ln m/d ln V was 1 or more, another meta-GGA found no magnetic order in half, and typically differed by a factor of two in the rest."}, "notes": ["Its molecules, chains or layers are only weakly bound to one another, so the modulus, and any slope per GPa, is rough.", "The remaining notes are on the crystal's structure and ground state.", "r²SCAN puts the magnetic metals Cr, Fe and Co too low in energy beside many of their compounds, so one that has been made can seem unstable, most of all where that element is among its competing phases.", "r²SCAN+rVV10 can give a metal moments that are too large, or that the real one lacks, and can choose the wrong order."], "caution": "Some of these results are doubtful; see the notes after them.", "structure": {"cell": {"a": 4.11, "c": 22.111}, "sites": [["La", "3a", 0, 0, 0], ["La", "3a", 0, 0, 0.1691], ["Co", "3a", 0, 0, 0.4132], ["Si", "3a", 0, 0, 0.7525]], "relaxed_in": "r²SCAN+rVV10", "starting_structure": "a calculated one from the Alexandria database"}, "values": {"log_moment_slope_with_log_volume": null, "hydrostatic_bulk_modulus_GPa": 23.4}, "ground_state": {"method": "r²SCAN+rVV10", "program": "dft", "energy_above_hull_meV_per_atom": 75, "magnetic_order": "antiferromagnetic"}, "notes_on_the_results": {"notes": ["With 2% less and more volume (steps of 0.02 in ln V), and the shape and atoms relaxed, in the same magnetic order, the pressure changes by +0.56 and −0.38 GPa, which is a bulk modulus of 23.4 GPa. Each 1% of volume changes a by 0.05% and c by 0.89%.", "The integral of the spin density's size, which is 0.57 μB per atom, changes by −0.65% when squeezed and by −2.27% when stretched. Those make no single slope, as where the spin state changes. The squeezed side alone gives a d ln m/d ln V of 0.33 and the stretched side −1.13, and neither counts as a result.", "In this method a strain lowers the structure's energy, so it is mechanically unstable, and these results are for it with its symmetry kept."]}, "run_times": {"this_property": ["r²SCAN+rVV10 relaxation in a fixed cell, 7 runs (8 atoms, 432 k-points, spin-polarised): from 26 s (4 steps) to 71 s (5 steps) on 16 vCPUs, summing to 5.5 min."]}}